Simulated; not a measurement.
{"formula": "PtCu3Au2", "space_group": "Cmmm", "property": "Mössbauer parameters", "of": {"nucleus": "197Au"}, "method": {"name": "r²SCAN", "program": "dft", "known_error": "Those of linear gold(I) were 11 to 38% too small, and those of square-planar gold(III) up to 1.9 mm/s off, most of all where the measured one is near zero."}, "notes": ["Spin–orbit coupling is left out, which can move the gradients at and beside Pt and Au. In our tests it moved some heavy elements' by next to nothing, and Bi's in Bi₂Se₃ by over half."], "caution": "Some of these results are doubtful; see the notes after them.", "structure": {"cell": {"a": 4.003, "b": 12, "c": 7.054}, "sites": [["Pt", "4i", 0, 0.1677, 0], ["Cu", "4k", 0, 0, 0.244], ["Cu", "8n", 0, 0.3315, 0.2439], ["Au", "2b", 0.5, 0, 0], ["Au", "2c", 0.5, 0, 0.5], ["Au", "4j", 0, 0.1661, 0.5]], "relaxed_in": "r²SCAN", "starting_structure": "a calculated one from the Alexandria database"}, "values": {"sites": {"Au1": {"isomer_shift_mm_per_s": null, "quadrupole_splitting_mm_per_s": 1.63, "Vzz_1e21_V_per_m2": 15.3, "asymmetry": 0.16, "Vzz_axis": "along c"}, "Au2": {"isomer_shift_mm_per_s": null, "quadrupole_splitting_mm_per_s": 0.95, "Vzz_1e21_V_per_m2": 8.96, "asymmetry": 0.12, "Vzz_axis": "along c"}, "Au3": {"isomer_shift_mm_per_s": null, "quadrupole_splitting_mm_per_s": 0.65, "Vzz_1e21_V_per_m2": 6.07, "asymmetry": 0.13, "Vzz_axis": "along c"}}}, "ground_state": {"method": "r²SCAN", "program": "dft", "energy_above_hull_meV_per_atom": 0, "magnetic_order": "none"}, "notes_on_the_results": {"notes": ["The parameters are for atoms at rest. Velocities are for the γ ray of 77.3 keV. The splitting has the sign of eQVzz, for the ground level's tabulated quadrupole moment Q of +547 mb (Stone, IAEA, INDC(NDS)-0833, 2021). A site's number counts its element's sites in the structure's order.", "At Au1 the isomer shift comes out as +1.55 mm/s.", "At Au2 the isomer shift comes out as +1.34 mm/s.", "At Au2, a coarser mesh of k-points changes the quadrupole splitting by 0.06 mm/s.", "At Au3 the isomer shift comes out as +1.19 mm/s.", "At Au3, a coarser mesh of k-points changes the quadrupole splitting by 0.08 mm/s.", "By Löwdin's projections in the DFT code, Au1's d orbitals hold 9.72 electrons, and dxy + dx²−y² − (dxz + dyz)/2 − dz² is −0.03, with z along the axis of Vzz; Au2's d orbitals hold 9.75 electrons, and dxy + dx²−y² − (dxz + dyz)/2 − dz² is −0.02, with z along the axis of Vzz; Au3's d orbitals hold 9.75 electrons, and dxy + dx²−y² − (dxz + dyz)/2 − dz² is −0.02, with z along the axis of Vzz. These counts move charge from anions to cations, so they compare only between sites with like neighbours, and to about 0.03 electron. A positive imbalance makes Vzz more positive, but uneven p orbitals, which aren't counted, often outweigh it.", "The isomer shift is against a source in Pt, from the density at the nucleus by a straight line that is fitted to the measured shifts of 12 sites. It misses those by nearly a fifth of their range, so the shift isn't given as a value."]}, "run_times": {"this_property": ["r²SCAN single point with electric field gradients (12 atoms, 1,120 k-points): 2.5 min on 4 vCPUs (Intel Xeon).", "r²SCAN single point with electric field gradients on a coarser k-mesh as a check (12 atoms, 540 k-points): 86 s on 4 vCPUs (Intel Xeon).", "r²SCAN single point (12 atoms, 540 k-points): 19 s on 16 vCPUs (AMD EPYC).", "Together these used 21 vCPU-minutes."]}}